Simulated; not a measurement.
{"material": "amorphous SiO₂/largely crystalline HfO₂ with an oxide layer of 50% Mg and 50% Y", "family": "dipole layers between amorphous silica and largely crystalline hafnia", "design": {"dopant": "Mg", "codopant": "Y", "share": 50}, "added_cations_1e14_per_cm2": {"Mg": 3.63, "Y": 3.63}, "method": "Learned potentials made this structure. NEP89 quenched the two films, and PET-MAD relaxed them, and then, with every mass set to 25 u, melted the middle of the stack at 5000 K, held it at 3200 K for 4.5 ps, cooled it to 1400 K in 9 ps and then to 100 K, and relaxed it. r²SCAN at 500 eV (PAW, Γ point, dipole correction) then relaxed it for up to 12 steps, towards 0.12 eV/Å. Atoms tagged 0 stayed where the potentials put them, and those tagged 2 moved as one body. The undoped stacks' and crystalline oxides' values were calculated beforehand in the DFT code, with the same PAW files. A threshold shift is the vacuum step of a blank, which is the same stack with a layer of HfO₂, less this stack's.", "check_against_measurements": "This method missed its check: for six elements, differences between mean shifts were 0.32 V off, where 0.25 was allowed and predicting no change gives 0.44. That supports a large change's direction, and not its size. The other quantities are unchecked. Measured with Y alone, in other stacks: −0.14 V for 0.1 nm of its oxide, and −0.22 V for 0.7 nm (Zheng et al., IEEE Transactions on Electron Devices, 2022).", "limits": "There is no silicon channel, gate metal or fixed charge, and the layer was put at the interface by hand. The potentials have no explicit long-range electrostatics. PET-MAD's energies favour large dipoles more than r²SCAN's do, so it probably exaggerates differences between layers. The slab's free faces can set its gap. The melt's height is fixed by an assumed volume for each oxide, which the added thickness mostly repeats.", "note": "This is one small glass. Its step scatters from glass to glass by 0.6 to 1.2 V, depending on the layer, so only the mean of many is a prediction. A state's shares are as the DFT code divides it among the atoms, and another division would give other shares.", "zero_of_the_shifts": "The blank only adds HfO₂ to HfO₂, which should shift nothing, yet its vacuum step lies 0.26 ± 0.05 V from that of the stack with no layer, for an unknown cause. So the zero of these shifts is unsure by about that much, and those from the blank were mostly more negative than the measured ones.", "threshold_shift_of_all_cells_V": {"mean": -0.422, "standard_error": 0.072, "cells": 128, "mean_from_the_stack_with_no_layer": -0.158}, "r2SCAN": {"vacuum_step_hafnia_less_silica_eV": -0.084, "slab_gap_eV": 4.071, "highest_filled_state_shares": {"O": 0.95, "Si": 0.0, "Hf": 0.05, "Y": 0.0, "Mg": 0.0}, "lowest_empty_state_shares": {"O": 0.63, "Si": 0.21, "Hf": 0.01, "Y": 0.01, "Mg": 0.14}, "threshold_shift_V": -0.65, "largest_force_left_eV_per_angstrom": 1.385, "dopants": {"Mg": {"effective_coordination_number": 3.75, "oxygen_bond_angstrom": 2.006, "share_of_its_oxygens_on_Si": 0.71, "share_of_its_oxygens_on_Hf": 0.36}, "Y": {"effective_coordination_number": 5.83, "oxygen_bond_angstrom": 2.325, "share_of_its_oxygens_on_Si": 0.55, "share_of_its_oxygens_on_Hf": 0.68}}, "Si_O_Si_bridges": 39, "oxygens_on_one_Si": 19, "O_O_bonds": 0}, "structure_from_the_learned_potentials": {"cell_angstrom": [10.5, 10.5, 29.0], "elements": "O O Si O O O O O O O Si O O O Si Si O O Si Si O O Si Si O O Si O Si Si O Si Si Si Si Si O Si Si O Si O Si O O O O O Si O O O O O O Si O O O O O O O Si O O Si O O O O O O Hf Hf Hf O O O Hf O O O O O Hf O O O Hf Hf Hf O O O Hf O O O O O Hf O O O O O O O Hf O O O O Hf O Hf O O Hf Hf O O O Hf O O O O O Hf O Hf Hf Hf Hf O Hf O O O Hf O Hf Y O O O Y Y O Mg Mg O O Mg Y O O O O Mg", "tags": "101000101101001011110110100000111000111111111010111100001000001000010111221122212111221111121222212112122121221211111212211122222221111211122221111111111111111111", "positions_angstrom": [[8.599, 9.057, 10.226], [10.096, 2.97, 6.365], [10.239, 1.17, 13.228], [10.276, 7.886, 8.488], [8.275, 9.634, 7.844], [0.673, 5.413, 7.606], [8.044, 4.554, 10.832], [6.567, 9.819, 5.7], [0.998, 6.25, 10.049], [1.139, 1.819, 12.559], [7.968, 6.648, 6.714], [5.612, 5.294, 15.568], [10.433, 0.871, 7.909], [6.603, 4.826, 8.706], [9.408, 7.42, 13.62], [10.237, 1.318, 6.354], [6.935, 3.711, 18.702], [8.382, 1.985, 10.324], [3.913, 9.663, 13.544], [1.253, 6.577, 11.624], [8.426, 7.992, 5.858], [10.449, 7.129, 12.423], [4.197, 5.656, 16.358], [3.906, 7.888, 8.264], [1.865, 5.389, 12.458], [9.047, 0.356, 5.73], [1.273, 0.52, 8.74], [5.052, 3.951, 6.884], [8.095, 9.594, 6.232], [8.754, 8.41, 8.796], [5.078, 1.666, 11.425], [2.792, 9.161, 10.776], [4.412, 2.8, 10.554], [2.573, 0.771, 6.2], [4.541, 2.48, 7.335], [5.128, 10.182, 6.365], [3.382, 10.05, 12.008], [1.338, 2.588, 11.081], [8.33, 9.758, 12.442], [8.142, 8.165, 12.842], [6.544, 5.099, 10.339], [6.918, 3.909, 13.663], [5.444, 4.353, 14.189], [2.878, 3.152, 11.225], [4.436, 5.224, 13.295], [2.347, 10.496, 7.636], [5.164, 0.016, 14.298], [4.578, 6.407, 8.115], [9.07, 3.4, 10.262], [0.014, 3.531, 11.102], [6.129, 6.498, 10.946], [5.291, 4.125, 10.774], [7.896, 7.128, 8.283], [5.435, 1.147, 7.047], [3.135, 2.264, 6.539], [9.962, 4.317, 7.327], [4.691, 8.235, 13.381], [4.354, 2.448, 8.941], [2.32, 7.533, 8.025], [6.473, 6.124, 6.356], [8.878, 5.3, 6.603], [1.109, 0.936, 5.519], [3.959, 8.638, 9.727], [0.96, 6.769, 8.5], [9.624, 3.639, 8.774], [4.681, 8.892, 7.25], [5.628, 5.337, 7.507], [1.434, 1.832, 9.664], [3.78, 10.468, 5.441], [9.826, 10.406, 12.27], [3.816, 7.192, 16.526], [1.574, 9.86, 9.923], [5.927, 5.569, 21.549], [7.182, 2.067, 23.13], [8.905, 4.077, 14.146], [5.608, 1.93, 19.478], [8.65, 5.572, 21.735], [5.928, 2.068, 21.548], [5.89, 0.319, 23.505], [3.616, 8.311, 18.144], [5.888, 7.324, 23.504], [2.649, 9.914, 17.525], [7.525, 0.94, 16.332], [7.925, 10.334, 13.981], [0.635, 3.82, 23.497], [9.766, 7.32, 22.023], [4.922, 1.963, 17.494], [1.611, 4.301, 18.246], [8.674, 3.794, 16.092], [0.31, 3.938, 16.644], [1.67, 0.264, 16.025], [7.184, 9.066, 23.13], [10.27, 0.319, 19.804], [3.402, 2.07, 21.744], [5.931, 9.065, 21.547], [9.765, 3.82, 22.022], [0.636, 0.319, 23.497], [9.813, 7.301, 19.882], [8.652, 9.069, 21.736], [4.597, 3.701, 19.939], [0.112, 9.964, 17.03], [4.514, 7.322, 22.035], [10.03, 2.35, 17.728], [8.332, 7.318, 23.553], [3.077, 3.82, 23.556], [4.652, 7.295, 19.748], [5.889, 3.822, 23.505], [0.41, 4.058, 14.658], [8.33, 3.82, 23.549], [1.927, 9.069, 23.13], [10.149, 3.916, 19.947], [0.635, 7.32, 23.497], [2.404, 7.764, 11.553], [10.088, 5.672, 17.491], [5.758, 5.419, 19.38], [1.974, 2.283, 16.303], [0.63, 2.164, 19.487], [0.678, 5.564, 21.541], [8.706, 8.793, 17.963], [1.928, 5.568, 23.129], [7.184, 5.57, 23.13], [1.624, 7.57, 18.779], [4.844, 0.217, 19.974], [5.327, 9.304, 17.684], [9.765, 0.321, 22.024], [3.4, 9.072, 21.744], [3.076, 0.32, 23.559], [3.401, 5.571, 21.743], [0.675, 2.068, 21.542], [8.331, 0.318, 23.552], [4.516, 0.321, 22.036], [9.039, 2.279, 13.233], [8.84, 9.831, 15.852], [0.026, 9.014, 18.895], [8.009, 2.374, 17.637], [4.517, 3.822, 22.033], [2.484, 1.966, 19.023], [3.286, 3.152, 17.648], [4.695, 2.914, 14.312], [0.677, 9.065, 21.542], [8.648, 2.069, 21.736], [1.929, 2.069, 23.129], [3.074, 7.32, 23.558], [0.546, 5.784, 19.325], [2.592, 3.9, 13.733], [7.349, 8.443, 15.759], [7.339, 1.007, 19.003], [2.668, 9.893, 14.554], [6.377, 1.588, 13.095], [6.656, 9.114, 19.299], [8.784, 6.084, 14.31], [4.599, 6.747, 12.095], [5.547, 0.329, 16.426], [7.062, 10.42, 11.715], [6.983, 6.7, 18.547], [7.756, 0.293, 9.936], [8.188, 6.757, 16.81], [4.432, 5.022, 17.852], [9.901, 8.341, 14.847], [3.004, 4.66, 15.86], [10.484, 0.699, 14.767], [6.452, 8.784, 14.088]]}, "structure_after_r2SCAN": {"cell_angstrom": [10.5, 10.5, 29.0], "elements": "O O Si O O O O O O O Si O O O Si Si O O Si Si O O Si Si O O Si O Si Si O Si Si Si Si Si O Si Si O Si O Si O O O O O Si O O O O O O Si O O O O O O O Si O O Si O O O O O O Hf Hf Hf O O O Hf O O O O O Hf O O O Hf Hf Hf O O O Hf O O O O O Hf O O O O O O O Hf O O O O Hf O Hf O O Hf Hf O O O Hf O O O O O Hf O Hf Hf Hf Hf O Hf O O O Hf O Hf Y O O O Y Y O Mg Mg O O Mg Y O O O O Mg", "tags": "101000101101001011110110100000111000111111111010111100001000001000010111221122212111221111121222212112122121221211111212211122222221111211122221111111111111111111", "positions_angstrom": [[8.554, 9.04, 10.219], [10.096, 2.97, 6.365], [10.353, 0.735, 12.96], [10.276, 7.886, 8.488], [8.275, 9.634, 7.844], [0.673, 5.413, 7.606], [8.074, 4.346, 10.832], [6.567, 9.819, 5.7], [1.103, 6.179, 9.998], [1.206, 1.434, 12.288], [7.968, 6.648, 6.714], [5.914, 4.811, 15.528], [10.433, 0.871, 7.909], [6.603, 4.826, 8.706], [9.502, 6.969, 13.434], [10.237, 1.318, 6.354], [7.161, 3.332, 18.246], [8.509, 1.789, 10.235], [4.04, 9.385, 13.425], [1.451, 6.474, 11.554], [8.426, 7.992, 5.858], [10.623, 6.302, 12.466], [4.429, 5.271, 16.142], [3.906, 7.888, 8.264], [2.607, 5.539, 12.09], [9.047, 0.356, 5.73], [1.273, 0.52, 8.74], [5.052, 3.951, 6.884], [8.095, 9.594, 6.232], [8.754, 8.41, 8.796], [5.56, 1.552, 11.113], [2.727, 9.168, 10.803], [4.586, 2.688, 10.536], [2.573, 0.771, 6.2], [4.541, 2.48, 7.335], [5.128, 10.182, 6.365], [3.481, 10.001, 11.98], [1.433, 2.415, 11.01], [8.466, 9.316, 11.987], [8.405, 7.717, 12.473], [6.611, 5.007, 10.345], [7.186, 3.513, 13.49], [5.762, 3.973, 14.083], [3.037, 2.853, 11.286], [4.784, 4.983, 13.319], [2.347, 10.496, 7.636], [5.343, -0.334, 14.105], [4.578, 6.407, 8.115], [9.134, 3.232, 10.235], [0.088, 3.389, 11.124], [6.271, 6.409, 10.964], [5.268, 4.127, 10.764], [7.896, 7.128, 8.283], [5.435, 1.147, 7.047], [3.135, 2.264, 6.539], [9.962, 4.317, 7.327], [4.704, 7.948, 13.106], [4.354, 2.448, 8.941], [2.32, 7.533, 8.025], [6.473, 6.124, 6.356], [8.878, 5.3, 6.603], [1.109, 0.936, 5.519], [3.873, 8.536, 9.777], [0.96, 6.769, 8.5], [9.624, 3.639, 8.774], [4.681, 8.892, 7.25], [5.628, 5.337, 7.507], [1.526, 1.93, 9.486], [3.78, 10.468, 5.441], [9.96, 10.03, 11.955], [4.027, 6.802, 16.232], [1.58, 9.958, 9.939], [6.179, 5.081, 21.153], [7.434, 1.579, 22.734], [9.22, 3.762, 13.697], [5.88, 1.422, 19.083], [8.902, 5.083, 21.34], [6.179, 1.58, 21.152], [6.142, -0.17, 23.109], [3.734, 7.829, 17.913], [6.14, 6.836, 23.109], [2.23, 9.229, 17.582], [7.616, 0.648, 15.801], [8.15, 9.854, 13.63], [0.887, 3.332, 23.101], [10.018, 6.831, 21.627], [5.078, 1.522, 17.154], [1.765, 3.818, 17.924], [9.0, 3.325, 15.607], [0.544, 3.511, 16.261], [1.731, -0.071, 15.871], [7.436, 8.578, 22.734], [10.481, -0.185, 19.425], [3.654, 1.582, 21.348], [6.182, 8.576, 21.151], [10.016, 3.331, 21.626], [0.888, -0.169, 23.102], [10.056, 6.893, 19.485], [8.904, 8.58, 21.34], [4.824, 3.18, 19.526], [0.055, 9.77, 16.706], [4.766, 6.834, 21.639], [10.215, 1.927, 17.335], [8.583, 6.83, 23.157], [3.328, 3.332, 23.161], [4.87, 6.891, 19.394], [6.14, 3.334, 23.109], [0.712, 3.802, 14.249], [8.581, 3.331, 23.153], [2.178, 8.58, 22.734], [10.29, 3.409, 19.572], [0.886, 6.831, 23.102], [1.933, 8.022, 11.611], [10.254, 5.197, 17.105], [6.024, 4.92, 19.018], [2.162, 1.908, 15.994], [0.778, 1.673, 19.102], [0.93, 5.075, 21.145], [8.929, 8.275, 17.542], [2.18, 5.079, 22.733], [7.435, 5.081, 22.734], [1.893, 6.894, 18.479], [5.088, -0.254, 19.587], [5.341, 8.931, 17.356], [10.017, -0.168, 21.628], [3.651, 8.584, 21.348], [3.327, -0.168, 23.164], [3.652, 5.083, 21.347], [0.926, 1.579, 21.146], [8.583, -0.17, 23.156], [4.768, -0.168, 21.64], [9.155, 1.846, 13.023], [8.904, 9.416, 15.52], [0.412, 8.592, 18.415], [8.214, 2.008, 17.148], [4.768, 3.334, 21.637], [2.632, 1.451, 18.638], [3.488, 2.756, 17.425], [4.92, 2.57, 14.056], [0.928, 8.577, 21.146], [8.9, 1.58, 21.34], [2.18, 1.581, 22.733], [3.326, 6.832, 23.162], [0.684, 5.312, 18.961], [2.924, 3.761, 13.506], [7.386, 8.064, 15.421], [7.589, 0.582, 18.473], [2.887, 9.52, 14.56], [6.68, 1.205, 13.075], [6.833, 8.551, 18.879], [8.755, 5.702, 14.13], [4.617, 6.332, 11.988], [5.716, -0.088, 16.108], [6.975, 9.983, 11.65], [7.137, 6.293, 18.193], [7.314, 0.361, 9.972], [8.375, 6.372, 16.447], [4.542, 4.673, 17.654], [10.018, 7.891, 14.641], [3.247, 4.275, 15.629], [10.711, 0.276, 14.464], [6.573, 8.41, 13.684]]}, "run_times": ["melt and quench of 2 cells with the learned potential PET-MAD, 64 runs (162 atoms): 3,751 to 5,517 s each on 4 vCPUs (AMD EPYC).", "r²SCAN relaxation, 128 runs (162 atoms): 134 to 1,151 s each on 16 vCPUs (AMD EPYC, Intel Xeon).", "HSE06 single point, 4 runs (162 atoms): 426 to 586 s each on 16 vCPUs (AMD EPYC)."]}